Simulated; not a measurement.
{"formula": "HfNbCS", "space_group": "P-6m2", "property": "relaxed structure and formation energy", "method": {"name": "r²SCAN", "program": "dft", "known_error": "On compounds other than oxides and halides in our tests, it missed measured formation enthalpies by 0.06 eV per atom and volumes by 1.6% on average. Its competing phases and elements may have used any of our builds. Put on one zero, their energies agreed within 0.13 meV per atom in nine of ten, but about one magnetic run in fifty ended in another state."}, "notes": ["A learned potential took the relaxation's first steps, and DFT finished it. No distortion of lower symmetry was looked for, except any that an order of spins or orbitals brings, so the crystal may be unstable against one.", "The values with spin–orbit coupling rest on a further run, with no atom moved. All the others leave it out.", "The hull is built from a list of measured and predicted phases of these elements, in the same method. Most of those were relaxed by a learned potential and then loosely by DFT, which in a few left the potential's cell as it was.", "In our tests the cohesive energies of 22 transition metals missed by 0.4 eV per atom on average, and a compound carries its elements' errors in proportion.", "The states at the Fermi level are averaged over about 0.1 eV.", "A label such as S1 counts that element's sites, in the structure's order.", "Our list of phases has no other structure of this formula, so none was compared."], "structure": {"cell": {"a": 3.355, "c": 11.714}, "sites": [["Hf", "2g", 0, 0, 0.3437], ["Nb", "2h", "1/3", "2/3", 0.1484], ["C", "2i", "2/3", "1/3", 0.2462], ["S", "1a", 0, 0, 0], ["S", "1d", "1/3", "2/3", 0.5]], "relaxed_in": "r²SCAN", "before_relaxation": {"source": "a calculated one from the Open Quantum Materials Database", "space_group": "P-6m2", "cell": {"a": 3.355, "c": 11.788}, "sites": [["Hf", "2g", 0, 0, 0.3447], ["Nb", "2h", "1/3", "2/3", 0.1483], ["C", "2i", "2/3", "1/3", 0.2466], ["S", "1a", 0, 0, 0], ["S", "1d", "1/3", "2/3", 0.5]]}}, "values": {"formation_energy_eV_per_atom": -1.218, "energy_above_hull_meV_per_atom": 6, "cohesive_energy_eV_per_atom": 7.06, "band_gap_eV": 0.0, "states_at_fermi_level_per_eV_per_atom": 0.33, "unenhanced_sommerfeld_coefficient_mJ_per_K2_per_mol_of_atoms": 0.77, "density_g_per_cm3": 9.18, "volume_Å3_per_atom": 14.27, "magnetic_order": "none", "formation_energy_with_spin_orbit_eV_per_atom": -1.216, "band_gap_with_spin_orbit_eV": 0.0, "states_at_fermi_level_with_spin_orbit_per_eV_per_atom": 0.33, "dimensions_of_bonding": 3, "is_polar": false, "nearest_neighbours_Å": {"Hf–C": 2.25, "Nb–C": 2.25, "Nb–S": 2.6, "Hf–S": 2.67}, "neighbours": {"Hf": "3 C at 2.25 Å, 3 S at 2.67 Å, 3 Nb at 3.00 Å and 7 Hf (6 at 3.35 and 1 at 3.66 Å) [HfC₃S₃ octahedron, angles 78 to 96°]", "Nb": "3 C at 2.25 Å, 3 S at 2.60 Å, 3 Hf at 3.00 Å and 7 Nb (6 at 3.35 and 1 at 3.48 Å) [NbC₃S₃ octahedron, angles 80 to 96°]", "C": "3 Hf at 2.25 Å and 3 Nb at 2.25 Å", "S1": "6 Nb at 2.60 Å", "S2": "6 Hf at 2.67 Å"}, "lowest_mixture_of_other_formulas": [{"formula": "Hf2CS", "space_group": "P6_3/mmc", "share_of_atoms": 0.5, "formation_energy_eV_per_atom": -1.489, "structure_is_from": "the Materials Project"}, {"formula": "Nb6C5", "space_group": "P3_112", "share_of_atoms": 0.258, "formation_energy_eV_per_atom": -0.702, "structure_is_by_analogy": true}, {"formula": "Nb3S4", "space_group": "P6_3/m", "share_of_atoms": 0.219, "formation_energy_eV_per_atom": -1.303, "structure_is_from": "the Materials Project"}, {"formula": "Nb2C", "space_group": "Pnma", "share_of_atoms": 0.023, "formation_energy_eV_per_atom": -0.591, "structure_is_from": "the Materials Project"}], "energy_above_that_mixture_meV_per_atom": 6}, "notes_on_the_results": {"notes": ["Through its 3 C and 3 S, Hf shares a face with 1 Hf, edges with 6 Hf and 3 Nb, and corners with 6 Hf (Hf–S–Hf 137°) and 3 Nb. Through its 3 C and 3 S, Nb shares a face with 1 Nb, edges with 3 Hf and 6 Nb, and corners with 3 Hf and 6 Nb (Nb–S–Nb 136°).", "The formation energy is relative to hcp Hf, bcc Nb, graphite and orthorhombic S₈.", "No lower state came from starting with parallel or opposed spins."]}, "run_times": {"relaxation_and_ground_state": ["The learned potential PET-MAD, first guess at the structure, which DFT may not use (8 atoms): 11 s on 4 vCPUs (Intel Xeon).", "r²SCAN single point, 11 runs: from 7 s (8 atoms, 324 k-points, light settings) to 53 s (8 atoms, 1,125 k-points) on 4 vCPUs, summing to 4.0 min.", "r²SCAN single point, 2 runs (16 atoms, spin-polarised, light settings): 15 s (162 k-points) and 24 s (288 k-points) on 16 vCPUs (AMD EPYC).", "r²SCAN relaxation (8 atoms, 484 k-points, 5 steps): 20 s on 4 vCPUs (AMD EPYC).", "r²SCAN relaxation (8 atoms, 1,125 k-points, 3 steps): 9 s on 16 vCPUs (AMD EPYC).", "r²SCAN single point with band energies (8 atoms, 576 k-points, bands at 184 k-points): 1.7 min on 4 vCPUs (Intel Xeon).", "r²SCAN single point with density of states (8 atoms, 243 k-points, 1,944-point k-mesh for the density of states): 18 s on 4 vCPUs (AMD EPYC).", "r²SCAN+SOC single point with density of states (8 atoms, 243 k-points, 1,944-point k-mesh for the density of states): 19 s on 16 vCPUs (AMD EPYC).", "Together these used 44 vCPU-minutes."]}}